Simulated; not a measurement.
{"formula": "LaMgCd2", "space_group": "Fm-3m", "property": "optical response and colour of a metal", "method": {"name": "r²SCAN", "program": "dft", "known_error": "In our tests on 21 metals, its reflectance near 633 nm missed the measured one by 4 percentage points in the median, but by 19 to 28 in copper, TiN and AuAl₂, and in an earlier test by 38 in VN."}, "notes": ["The spectrum is that of independent particles, without local fields or spin–orbit coupling. The free electrons' damping isn't calculated, but taken as 0.1 eV. The transitions between bands are smeared by 0.1 eV, and their lifetimes, which would smooth peaks and dips, are left out.", "A reflectance is a flat surface's at normal incidence, and the colour is that of its mirror reflection in daylight. They and ε are means over polarisations. The film is free-standing and has that mean ε, and the sunlight is AM1.5G. The sphere is far smaller than the wavelength, and a value for a range is a mean over photon energy. The dip is the lowest clear local minimum from 390 to 750 nm, and its place is only rough.", "r²SCAN misplaces the f levels of La, so the transitions from or to them are unreliable.", "The lowest plasmon is taken as the first energy at which ε₁ rises through zero with an ε₂ under 2, or under 5 if that zero is sharp. The strongest peak of energy loss can lie far higher. Over 8 eV ε₁ often grazes zero, so the plasmon can be many eV wide, and another zero could have counted. Its energy hasn't been tested against measurement."], "values": {"unscreened_plasma_energy_of_free_electrons_eV": 4.81, "lowest_plasmon_eV": 9.74, "interband_onset_eV": 0.33, "reflectance_percent": {"450 nm": 62, "550 nm": 57, "633 nm": 62, "650 nm": 64}, "permittivity_at_633_nm": {"ε1": -7.9, "ε2": 18}, "dip_in_reflectance": {"wavelength_nm": 540, "reflectance_percent": 57}, "interband_ε2": {"0.5 eV": 3.5, "0.75 eV": 11, "1 eV": 22, "1.25 eV": 31, "1.5 eV": 39, "2 eV": 17, "3 eV": 10, "5 eV": 5.3}, "plasmonic_quality_−ε1/ε2_at_633_nm": 0.45, "colour_CIELAB": {"L*": 81, "a*": 4, "b*": -2, "C*": 5}, "sunlight_absorbed_by_an_opaque_piece_percent": 39, "daylight_through_a_10_nm_film_percent": 26, "absorption_of_a_small_sphere_in_water_um2_per_um3": {"400 to 700 nm": 18, "700 to 1350 nm": 3.9}, "mean_interband_ε2_from_800_to_2500_nm": 22}, "structure": {"cell": {"a": 7.422}, "sites": [["La", "4a", 0, 0, 0], ["Mg", "4b", 0.5, 0.5, 0.5], ["Cd", "8c", 0.25, 0.25, 0.25]], "relaxed_in": "r²SCAN", "starting_structure": "a calculated one from the Materials Project"}, "ground_state": {"method": "r²SCAN", "program": "dft", "energy_above_hull_meV_per_atom": 0, "magnetic_order": "none"}, "notes_on_the_results": {"notes": ["The mean ε₁ first rises through zero at 0.80 eV, but with an ε₂ of 17 that is too damped to count as a plasmon. The lowest zero that is sharp, or has little loss, is the plasmon at 9.74 eV.", "Up to 8 eV, the mean ε₂ of the transitions between bands has local peaks of 39 at 1.5 eV and 8.8 at 4.0 eV. It first reaches 1 at 0.33 eV. A clear window, in which it stays under 1 just above the plasmon, is looked for only where the plasmon lies under 5 eV.", "Between 0.5 and 5 eV, a small sphere of it in water absorbs with its most prominent peak at 3.45 eV, where its cross-section for each volume is 79 μm² per μm³ and ε is −3.1 + 4.6i. By 5 eV that cross-section has risen further, to 100. The sphere's plasmon needs ε₁ near −3.5 and a small ε₂."]}, "run_times": {"this_property": ["r²SCAN single point with independent-particle optics (4 atoms, 9×9×9 k-mesh, 72 bands, k·p interpolation between the k-points): 27 s on 4 vCPUs (Intel Xeon)."]}}